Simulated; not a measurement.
{"formula": "Ag2In2Te3S", "space_group": "C2", "property": "point defect", "of": {"defect": "S vacancy"}, "method": {"name": "DD-RSH-CAM supercell at one k-point, with the atoms held where r²SCAN+rVV10 left them after a search in PBEsol, and corrected for its size", "program": "VASP 6.6.1, with our DFT code for the band gap and the permittivities, and pydefect 0.10.1 for the correction", "known_error": "Seven anion vacancies' levels were 0.2 eV from measured ones on average."}, "notes": ["Charges from +2 to −2 were calculated, in a supercell of 48 atoms whose images lie 11.8 Å apart. There, at one mean-value k-point, away from Γ, VASP relaxed 14 defect structures with PBEsol, and then, with r²SCAN+rVV10, the best at each charge that the defect held. A relaxation stops, often at its first step in the second functional, once it is predicted to gain under 4 meV more in the first or 8 meV in the second, and that gain is counted. One that runs out of steps may have up to 50 meV left. The size correction (after Kumagai and Oba) uses a static permittivity of 11.6 to 12.4 by axis.", "VASP then ran DD-RSH-CAM on four of the defect's structures and on the perfect cell, with the atoms held. Those are the states that were stable in r²SCAN or might become so, and the hybrid hasn't tested any other charge. The valence-band top is the perfect cell's highest level, moved by r²SCAN's step from its k-point to the true top, and the gap of 1.3 eV is DD-RSH-CAM's by our DFT code. These values leave out spin–orbit coupling, which narrows the ground state's gap by 0.11 eV. DD-RSH-CAM's share of exact exchange falls from 100% at short range to 11% at long range, which is the inverse of the crystal's electronic permittivity, and is half way between at 0.4 Å.", "Only the nearest neighbours are listed, so longer bonds may be left out.", "The remaining notes are on the crystal's structure and ground state.", "r²SCAN+rVV10 puts Cu's and Ag's filled d levels too high, so such a compound's gap is typically 0.6 to 1.1 eV too narrow, and can close.", "With spin–orbit coupling a gap in r²SCAN+rVV10 is usually too narrow, so it needn't be nearer the real one than the gap without."], "caution": "Some of these results are doubtful; see the notes after them.", "values": {"host_band_gap_eV": 1.32, "stable_charges": [2, 0, -1], "further_charges_may_be_stable": true, "transition_levels": [{"charges": "+2/0", "above_valence_band_eV": 0.18, "below_conduction_band_eV": 1.14}, {"charges": "0/-1", "above_valence_band_eV": 1.14, "below_conduction_band_eV": 0.18}]}, "structure": {"cell": {"a": 13.753, "b": 6.366, "c": 6.272, "beta": 116.12}, "sites": [["Ag", "4c", 0.1113, 0, 0.8247], ["In", "4c", 0.1216, 0.4691, 0.3816], ["Te", "2a", 0, 0.735, 0], ["Te", "4c", 0.248, 0.2225, 0.2353], ["S", "2b", 0, 0.2532, 0.5]], "relaxed_in": "r²SCAN+rVV10", "starting_structure": "a calculated one, made by putting other elements into a structure from the Materials Project or the Crystallography Open Database and relaxing it with the learned potential PET-OMat"}, "ground_state": {"method": "r²SCAN+rVV10", "program": "our DFT code", "energy_above_hull_meV_per_atom": 22, "magnetic_order": "none"}, "notes_on_the_results": {"notes": ["As the Fermi level rises through the gap, the defect's charge goes from +2 to 0, then −1. (+2/0) lies 0.18 eV above the valence-band top and 1.14 eV below the conduction-band bottom. It takes more than one electron at once, and there the charge +1 lies at most 0.18 eV higher (which is what a free hole adds to the charge of 0), so the size of any negative U isn't known. (0/−1) lies 1.14 eV above the valence-band top and 0.18 eV below the conduction-band bottom.", "Counting from the valence-band top, the study from r²SCAN+rVV10's energies, in HSE06's gap of 1.1 eV, has (0/−1) at 1.01 eV. That puts (0/−1) 0.05 eV below HSE06's conduction-band bottom.", "At a charge of +2, one In atom nearby moves 1.2 Å away from the site, and then has 3 Te at 2.67 to 2.76 Å and 1 Ag at 3.03 Å, while one other In atom moves 1.2 Å away from the site. At a charge of 0, its 2 nearest Ag (at first 2.52 Å away) move about 0.75 Å inwards, and its 2 nearest In (at first 2.52 Å away) move about 0.55 Å inwards. At a charge of −1, with one unpaired electron and 57% of the atoms' spin on two In and two Te, its 2 nearest Ag (at first 2.52 Å away) move about 0.75 Å inwards, and its 2 nearest In (at first 2.52 Å away) move about 0.5 Å inwards.", "That near the valence-band top, and at so high a charge, (+2/0) may not lie in the gap at all, given the error of the correction for the cell's size."]}, "run_times": {"this_property": ["Our DFT code, r²SCAN DFPT permittivity and Born charges with their ground state (8 atoms, 147 k-points, further k-points of its own for the field's response): 88 s on 16 vCPUs (Intel Xeon).", "Our DFT code, RPA@r²SCAN dielectric matrix at one q-point with its ground state (8 atoms, 4 k-points, 1,028 empty bands, 150 eV screening cutoff): 26 s on 16 vCPUs (AMD EPYC).", "Our DFT code, DD-RSH-CAM single point (8 atoms, 60 k-points): 1.9 min on 16 vCPUs (AMD EPYC).", "Our DFT code, DD-RSH-CAM's screened stand-in single point with band energies (8 atoms, 60 k-points, bands at 1 k-point): 2.5 min on 16 vCPUs (AMD EPYC).", "Our DFT code, r²SCAN single point, 2 runs (8 atoms): 9 s (36 k-points) and 50 s (147 k-points) on 4 vCPUs.", "Our DFT code, r²SCAN single point with band energies, 3 runs (8 atoms): from 18 s (96 k-points, bands at 5 k-points) to 88 s (96 k-points, bands at 141 k-points) on 4 vCPUs, summing to 2.1 min.", "Our DFT code, HSE06 single point with band energies (8 atoms, 60 k-points, bands at 1 k-point): 2.1 min on 16 vCPUs (AMD EPYC).", "Our DFT code, HSE06 single point (8 atoms, 60 k-points): 2.0 min on 16 vCPUs (AMD EPYC).", "Our DFT code, r²SCAN DFPT Γ-point phonons, permittivity and Born charges with their ground state (8 atoms, 147 k-points, further k-points of its own for the field's response): 9.1 min on 4 vCPUs (Intel Xeon 6975P-C).", "pydefect, finite-size charge corrections, 16 runs: 2 to 3 s each on 4 vCPUs, summing to 36 s.", "Its runs, timed or not, include those on the perfect crystal, and the semilocal search for the defect's structures."]}}